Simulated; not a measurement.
{"formula": "NaBrF6", "space_group": "R-3", "property": "electric field gradients and quadrupole couplings", "method": {"name": "r²SCAN", "program": "dft", "known_error": "In our tests on 74 crystals, 83 quadrupole couplings of various elements lay typically 10% from the measured ones, and within 25% four times in five, though small ones can be far off."}, "notes": ["The gradients are for atoms at rest. Vzz is the tensor's principal value of largest size. A coupling is the size of eQVzz/h, for the isotope's tabulated quadrupole moment Q (Stone, IAEA, INDC(NDS)-0833, 2021).", "The remaining notes are on the crystal's structure and ground state.", "The gap of a halide in r²SCAN is typically 25 to 35% too narrow, by our tests."], "values": {"sites": {"Na": {"Vzz_1e21_V_per_m2": -0.2, "asymmetry": 0.0, "isotope": "23Na", "quadrupole_coupling_size_MHz": 0.504, "highest_NQR_line_MHz": 0.252}, "Br": {"Vzz_1e21_V_per_m2": -0.24, "asymmetry": 0.0, "Vzz_axis": "along c", "isotope": "79Br", "quadrupole_coupling_size_MHz": 1.81, "highest_NQR_line_MHz": 0.904}, "F": {"Vzz_1e21_V_per_m2": 20.4, "asymmetry": 0.04}}}, "structure": {"cell": {"a": 5.222, "c": 14.725}, "sites": [["Na", "3a", 0, 0, 0], ["Br", "3b", 0, 0, 0.5], ["F", "18f", 0.0005, 0.293, 0.574]], "relaxed_in": "r²SCAN", "starting_structure": "a calculated one, made by putting other elements into a structure from the Materials Project or the Crystallography Open Database and relaxing it with the learned potential PET-OMat"}, "ground_state": {"method": "r²SCAN", "program": "dft", "energy_above_hull_meV_per_atom": 0, "magnetic_order": "none"}, "notes_on_the_results": {"notes": ["By Löwdin's projections, Br's p orbital along the axis of Vzz holds 0.91 electrons, and the two across it 0.90 each on average. These counts move charge from anions to cations, so they compare only between sites with like neighbours, and to about 0.03 electron. In our tests an imbalance of under 0.2 electron followed the gradient poorly."]}, "run_times": {"this_property": ["r²SCAN single point with electric field gradients (8 atoms, 7×7×7 k-mesh): 8 s on 4 vCPUs (Intel Xeon).", "r²SCAN single point (8 atoms, 7×7×7 k-mesh): 9 s on 4 vCPUs (Intel Xeon).", "Together these used 68 vCPU-seconds."]}}